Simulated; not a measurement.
{"formula": "LiVO2(TeO3)", "space_group": "P2_12_12_1", "property": "infrared spectrum", "method": {"name": "r²SCAN, from the harmonic vibrations at Γ and the Born charges", "program": "dft", "known_error": "In our tests of r²SCAN on 200 measured infrared and Raman lines of 41 crystals, half of the frequencies were within 1.6% and nine in ten within 7%, soft ones worst, but no intensity was compared with a measurement."}, "notes": ["By symmetry, the optical modes are 24A, seen in Raman spectra alone; and 23B1 + 23B2 + 23B3, seen in both Raman and infrared spectra.", "The lines are at their harmonic, transverse frequencies. Stability away from Γ wasn't calculated. Only some are described one by one, mostly the strongest. Intensities are areas, averaged over directions and for a mole of the formula as it's written. A relative one has the largest as 100. Brackets give the direction of the field that is absorbed. Only the main shares of the kinetic energy are given. A line with no motion named may still stretch bonds.", "The values leave out spin–orbit coupling.", "The remaining notes are on the crystal's structure and ground state.", "In a chromate or an alkali metal's vanadate, the gap in r²SCAN can be too wide, as four were by 15 to 23% in our tests."], "caution": "Some of these results are doubtful; see the notes after them.", "values": {"infrared_active_lines": 69, "strongest_line_cm-1": 718, "its_intensity_km_per_mol": 1172, "total_intensity_km_per_mol": 7681, "highest_polar_longitudinal_frequency_cm-1": 962, "lines": [{"frequency_cm-1": 67, "symmetry": "B1 (∥ c)", "relative_intensity": 1, "raman_active": true, "kinetic_energy": "Te 49%, O 30%, V 20%"}, {"frequency_cm-1": 379, "symmetry": "B2 (∥ b)", "relative_intensity": 26, "raman_active": true, "kinetic_energy": "O 58%, Li 22%, V 18%", "motion": "bends VO₄ groups"}, {"frequency_cm-1": 413, "symmetry": "B1 (∥ c)", "relative_intensity": 31, "raman_active": true, "kinetic_energy": "O 60%, Li 21%"}, {"frequency_cm-1": 439, "symmetry": "B1 (∥ c)", "relative_intensity": 27, "raman_active": true, "kinetic_energy": "O 57%, V 28%", "motion": "bends VO₄ groups"}, {"frequency_cm-1": 471, "symmetry": "B3 (∥ a)", "relative_intensity": 32, "raman_active": true, "kinetic_energy": "O 74%, V 21%", "motion": "bends VO₄ groups"}, {"frequency_cm-1": 612, "symmetry": "B2 (∥ b)", "relative_intensity": 82, "raman_active": true, "kinetic_energy": "O 89%", "motion": "stretches V–O antisymmetrically"}, {"frequency_cm-1": 650, "symmetry": "B1 (∥ c)", "relative_intensity": 46, "raman_active": true, "kinetic_energy": "O 90%", "motion": "stretches Te–O"}, {"frequency_cm-1": 718, "symmetry": "B3 (∥ a)", "relative_intensity": 100, "raman_active": true, "kinetic_energy": "O 87%", "motion": "stretches V–O antisymmetrically"}, {"frequency_cm-1": 844, "symmetry": "B1 (∥ c)", "relative_intensity": 39, "raman_active": true, "kinetic_energy": "O 79%, V 20%", "motion": "stretches V–O antisymmetrically"}, {"frequency_cm-1": 956, "symmetry": "B3 (∥ a)", "relative_intensity": 4, "raman_active": true, "kinetic_energy": "O 73%, V 26%", "motion": "stretches V–O antisymmetrically"}], "all_absorbing_lines_cm-1": [67, 80, 95, 100, 115, 120, 121, 126, 133, 145, 148, 148, 165, 174, 181, 184, 193, 195, 198, 202, 232, 234, 240, 244, 250, 276, 278, 279, 285, 290, 306, 314, 320, 336, 344, 350, 379, 380, 409, 411, 413, 414, 417, 422, 423, 433, 439, 454, 469, 471, 481, 503, 508, 516, 612, 650, 690, 714, 717, 718, 790, 791, 794, 844, 869, 901, 931, 935, 956], "their_relative_intensities": [1, 6, 3, 2, 5, 0, 6, 1, 4, 0, 6, 0, 1, 0, 0, 0, 0, 5, 1, 6, 1, 1, 2, 11, 1, 3, 0, 1, 23, 0, 14, 4, 4, 4, 7, 0, 26, 3, 2, 0, 31, 2, 8, 6, 18, 25, 27, 4, 0, 32, 0, 0, 1, 15, 82, 46, 0, 1, 0, 100, 8, 19, 4, 39, 3, 2, 22, 1, 4]}, "structure": {"cell": {"a": 5.131, "b": 8.329, "c": 9.579}, "sites": [["Li", "4a", 0.0372, 0.1197, 0.0263], ["V", "4a", 0.0421, 0.4769, 0.1481], ["Te", "4a", 0.0374, 0.1844, 0.6468], ["O", "4a", 0.1591, 0.5079, 0.3094], ["O", "4a", 0.1644, 0.0233, 0.5315], ["O", "4a", 0.1834, 0.6762, 0.0812], ["O", "4a", 0.2157, 0.1004, 0.8079], ["O", "4a", 0.2128, 0.3246, 0.0895]], "relaxed_in": "r²SCAN", "starting_structure": "a calculated one from the Materials Project"}, "ground_state": {"method": "r²SCAN", "program": "dft", "energy_above_hull_meV_per_atom": 0, "magnetic_order": "none"}, "notes_on_the_results": {"notes": ["The second strongest line, at 612 cm⁻¹, is 82% as strong as the strongest, so a small error could make them change places.", "The Born charges, as means over directions and each element's atoms, are 1.28 for Li, 4.20 for V, 4.52 for Te and −2.00 for O.", "The remaining notes are on the crystal's structure and ground state.", "Learned potentials relaxed some other structures of this formula and put them higher, and DFT didn't calculate them, so one may still be lower."]}, "run_times": {"this_property": ["r²SCAN DFPT Γ-point phonons, permittivity and Born charges with their ground state (32 atoms, 24 k-points, 96-point k-mesh for the field's response in a reduced basis): 28 min on 16 vCPUs (Intel Xeon)."]}}